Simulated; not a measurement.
{"formula": "MgCl2·2H2O", "space_group": "C2/m", "property": "lattice thermal conductivity", "of": {"temperature_K": 600}, "method": {"name": "the phonons' Boltzmann equation with three-phonon, four-phonon and isotope scattering, and wave-like tunnelling between branches, on forces from r²SCAN+rVV10", "program": "The DFT code, phono3py 4.13 and FourPhonon 1.3, with our own scripts for the force constants", "known_error": "In our tests near 300 K, some in PBEsol, crystals that were too anharmonic for this method or had imaginary modes came out at 0.3 to 4 times the measured value."}, "notes": ["Wavevectors q are in the reciprocal axes of the conventional cell.", "The remaining notes are on the crystal's structure and ground state.", "The gap in r²SCAN+rVV10 is typically 20 to 30% too narrow, by our tests."], "caution": "Some of these results are doubtful; see the notes after them.", "values": {"conductivity_W_per_m_K": null}, "structure": {"cell": {"a": 7.2, "b": 8.464, "c": 3.627, "beta": 98.17}, "sites": [["Mg", "2a", 0, 0, 0], ["O", "4g", 0, 0.2385, 0], ["H", "8j", 0.0836, 0.3072, 0.1628], ["Cl", "4i", 0.2451, 0, 0.5536]], "relaxed_in": "r²SCAN+rVV10", "starting_structure": "a measured one from the Crystallography Open Database"}, "ground_state": {"method": "r²SCAN+rVV10", "program": "dft", "energy_above_hull_meV_per_atom": 0, "magnetic_order": "none"}, "notes_on_the_results": {"notes": ["The conductivity isn't settled, since in displacements as large as thermal motion's at 600 K the cubic forces are 30.9% of the harmonic ones, and we trust force constants of the lattice at rest only up to 30%. The fitted force constants give no imaginary phonon.", "The calculation gives its phonons a mean width of 79.3% of their frequencies, counting none as over 100%, which is too wide for the method, whose limit is 8%. That width may be the method's error, since the crystal has stiff bonds, with phonons up to 3649 cm⁻¹, and where such bonds swing, as in a molecular ion, this method can overstate four-phonon scattering. Without four-phonon scattering, whose calculated rates are unsure once they are so high, the mean width would be 7.9%. Much of the heat would pass by tunnelling between modes, which this method overestimates in a crystal of weakly bound layers, chains or molecules. The solution itself came to 2.41 W/(m K), as a mean over directions. That and the figures below may be far off, and count as no values. In our tests, crystals that were too anharmonic mostly came out at 0.4 to 0.9 times their measured conductivities, but CuI at 4 times. The force constants were fitted to the forces in 158 randomly displaced supercells, with Born charges found by perturbation theory with r²SCAN.", "By direction, the solution came to 2.12 W/(m K) along a, 2.46 along b and 2.06 along c, and its principal values are 0.30, 2.46 and 4.48. The lowest lies 40° from c. The lowest isn't settled, since much of it is tunnelling between modes, which this method overestimates across weakly bound layers or chains. The middle principal value, 2.46, may be too high, since 96% of it is tunnelling between modes, which this method overestimates across weakly bound chains or molecules.", "The heat capacity is 2.60 MJ/(m³ K). In displacements as large as classical thermal motion's, the cubic forces are 31% of the harmonic ones. The strongest bonds set that figure, which says little of a loosely held atom. Over all the modes, most of which carry little heat, the phonons' widths are on average 79.3% of their frequencies, and would be 7.9% without four-phonon scattering. Four-phonon collisions make 83% of the scattering of those that carry the heat.", "Half of the heat is carried by phonons below 78 cm⁻¹, and nine tenths below 180, in a spectrum that reaches 3649 and whose widest gap runs from 1654 to 3534. Half is carried by free paths of over 0.52 nm, in modes that hold 1.5% of the heat capacity. Half is carried by phonons that are faster than 2.6 km/s, and half by those that live longer than 0.19 ps. These medians follow whichever modes still carry the heat, so more scattering can raise them.", "By frequency, in steps of 20 cm⁻¹ from zero, the shares of the heat are 5, 20, 16, 12, 12, 13, 7, 4, 2 and 5%, with 5% above 200. By branch, counted from the lowest at each wavevector, the first 6 carry 16, 29, 12, 27, 2 and 2%, and the other 21 together 12%.", "These are the 8 modes with the largest shares of the heat on this mesh of 910 wavevectors, each with its number of equivalent wavevectors, its frequency, speed and lifetime, and their joint share: branch 2 at q = (0, 0, 1/13), ×2, 20 cm⁻¹, 3.2 km/s, 2.5 ps, 3.0%; branch 4 at q = (0, 1/5, 1/13), ×4, 58 cm⁻¹, 5.6 km/s, 0.29 ps, 2.0%; branch 2 at q = (1/7, 0, −1/13), ×2, 23 cm⁻¹, 2.5 km/s, 2.6 ps, 1.8%; branch 1 at q = (1/7, 0, 0), ×2, 16 cm⁻¹, 2.4 km/s, 2.8 ps, 1.7%; branch 1 at q = (0, 0, 1/13), ×2, 18 cm⁻¹, 2.6 km/s, 2.0 ps, 1.6%; branch 1 at q = (1/7, 1/5, 0), ×4, 22 cm⁻¹, 2.4 km/s, 1.3 ps, 1.6%; branch 1 at q = (1/7, 0, −1/13), ×2, 18 cm⁻¹, 2.1 km/s, 3.0 ps, 1.5%; branch 4 at q = (0, 2/5, 1/13), ×4, 88 cm⁻¹, 4.8 km/s, 0.37 ps, 1.5%. The modes nearest Γ also stand for the longer waves that the mesh misses, so their shares, and those of the lowest frequencies, depend on the mesh. The four-phonon rates are sampled at random, so the lifetime and share of a mode that is scattered mostly that way can be far off.", "It would be 59% higher without four-phonon scattering, the same with one isotope of each element, and the same by relaxation times, which treat every collision as resisting the flow. Tunnelling between modes gives 95% of it, or 2.3 W/(m K), which is left out of the shares of the heat above. In grains of 100 nm, whose walls scatter every phonon, it is 2.41 W/(m K), or 100% as much. That includes 2.3 W/(m K) of tunnelling, which was calculated again with the walls' scattering added to the modes' widths. Of the heat in those grains, tunnelling aside, half is carried below 79 cm⁻¹ and nine tenths below 180, and the lowest three branches carry 57%. Tunnelling isn't calculated again for the mean values without four-phonon scattering and with one isotope of each element, but is held at 2.3 W/(m K).", "By the fitted force constants, the lowest optical mode at Γ is 34 cm⁻¹, with 54% of its kinetic energy on Cl and 44% on O; and the lowest mode of the waves that double the cell, at q = (1, 0, 1/2), is 42 cm⁻¹, with 52% of its kinetic energy on Cl and 45% on O. Under 40 cm⁻¹ the fit can be off by tens of cm⁻¹, and can hide a weak instability. A mode can be low because its atoms are heavy, so these shares needn't show which atom is held most loosely.", "At 600 K its phonons are strongly damped. Heat then also shifts their frequencies, which is left out, and can change the value by a third or more. The widths and the four-phonon share may be too high, and the conductivity too low, since the crystal has stiff bonds, with phonons up to 3649 cm⁻¹, and where such bonds swing, as in a molecular ion, this method can overstate four-phonon scattering. Hydrogen's zero-point motion is large, and its effect on the force constants is left out. In our test, r²SCAN gave LiH 1.5 times its measured conductivity, and NaH 3 times a pressed pellet's.", "A separate calculation of its harmonic spectrum, by frozen waves, found no imaginary mode at its own wavevectors."]}, "run_times": {"this_property": ["Drawing of randomly displaced supercells: 1 s on 4 vCPUs (Intel Xeon).", "r²SCAN+rVV10 single point, 72 runs: from 3 s (45 atoms, 8 k-points) to 9 s (45 atoms, 12 k-points) on 16 vCPUs, summing to 7.6 min.", "r²SCAN+rVV10 single point, 90 runs: from 5 s (27 atoms, 2×2×2 k-mesh) to 14 s (27 atoms, 12 k-points) on 4 vCPUs (AMD EPYC), summing to 14 min.", "r²SCAN DFPT permittivity and Born charges with their ground state (9 atoms, 96 k-points, further k-points of its own for the field's response): 6 s on 16 vCPUs (AMD EPYC).", "phono3py and FourPhonon, phonon Boltzmann transport with three-phonon scattering and randomly sampled four-phonon processes, after a fit of force constants to given forces (9 atoms, 910 three-phonon q-points): 5.2 min on 16 vCPUs (AMD EPYC).", "Together these used 4.3 vCPU-hours."]}}